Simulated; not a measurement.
{"formula": "TlHgICl2", "space_group": "P2_1/m", "property": "band gap", "method": {"name": "HSE06, without phonons or spin–orbit coupling, but for the values that name the coupling", "program": "dft", "known_error": "In our tests on ten halides of Tl or Pb, HSE06 without spin–orbit coupling missed the measured gap by 0.3 eV on average, either way."}, "notes": ["HSE06's band edges were sought on its k-mesh, at points where the ground state's bands lie at or near their edges, and where its own levels pointed to a narrower gap. So a place that symmetry doesn't fix is usually taken from those bands, and is only rough.", "The change that spin–orbit coupling makes to the gap is from HSE06 made self-consistent with it.", "In our tests on five halides of Tl or Pb, HSE06's gap with the coupling was 0.4 to 1.0 eV narrower than the measured one.", "Coordinates of k are in the reciprocal axes of the conventional cell."], "caution": "The crystal's structure or ground state is in some doubt; see the notes after the results.", "structure": {"cell": {"a": 7.804, "b": 5.497, "c": 7.15, "beta": 92.52}, "sites": [["Tl", "2e", 0.269, 0.25, 0.2773], ["Hg", "2e", 0.0941, 0.25, 0.7879], ["I", "2e", 0.4327, 0.25, 0.7486], ["Cl", "2e", 0.8567, 0.25, 0.5407], ["Cl", "2e", 0.8761, 0.25, 0.0471]], "relaxed_in": "r²SCAN+rVV10", "starting_structure": "a calculated one from the Alexandria database"}, "values": {"band_gap_eV": 3.4, "gap_type": "indirect", "valence_top_at": "near k = (0.22, 0.45, 0.37)", "conduction_bottom_at": "near k = (0, 0.28, 0)", "least_direct_gap_eV": 3.56, "least_direct_gap_at": "near k = (0, 0.31, 0)", "band_gap_with_spin_orbit_eV": 3.22, "least_direct_gap_with_spin_orbit_eV": 3.35}, "ground_state": {"method": "r²SCAN+rVV10", "program": "dft", "energy_above_hull_meV_per_atom": 40, "band_gap_eV": 2.76, "band_gap_with_spin_orbit_eV": 2.6, "magnetic_order": "none"}, "notes_on_the_results": {"notes": ["The remaining notes are on the crystal's structure and ground state.", "The crystal's relaxation moved far from the starting structure.", "The crystal's strongest bonds, judged by their lengths, formed layers before its relaxation, and now form a three-dimensional network."]}, "run_times": {"this_property": ["HSE06 single point with band energies, 2 runs (10 atoms): 21 s (48 k-points, bands at 8 k-points) and 27 s (18 k-points, bands at 5 k-points) on 16 vCPUs.", "HSE06+SOC single point with band energies (10 atoms, 18 k-points, bands at 5 k-points): 2.9 min on 16 vCPUs (Intel Xeon).", "Together these used 58 vCPU-minutes."]}}